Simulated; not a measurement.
{"formula": "NaTiS2", "space_group": "R-3m", "property": "electric field gradients and quadrupole couplings", "method": {"name": "r²SCAN", "program": "dft", "known_error": "In our tests on 74 crystals, none a known magnet or with a U, 83 quadrupole couplings lay typically 10% from the measured ones, but small ones can be far off, and in four salts with nearly degenerate d orbitals Fe's Mössbauer splittings were mostly 1.6 to 3 times too large."}, "notes": ["The gradients are for atoms at rest. Vzz is the tensor's principal value of largest size. A coupling is the size of eQVzz/h, for the isotope's tabulated quadrupole moment Q (Stone, IAEA, INDC(NDS)-0833, 2021).", "The gradients are those of the magnetic state, whose order, uneven filling of the orbitals or slight distortion can give a site a gradient or an asymmetry that the structure's symmetry forbids. Where it makes a site's atoms differ, the largest is given. An NQR line leaves out the hyperfine field of that order, which would split it.", "The remaining notes are on the crystal's structure and ground state.", "Without a U, r²SCAN can turn an insulating sulfide or selenide with moments into a metal, as r²SCAN did GaV₄S₈ in our tests, though most such metals had no gap in HSE06 either.", "r²SCAN can give a metal moments that are too large, or that the real one lacks, and can choose the wrong order."], "caution": "Some of these results are doubtful; see the notes after them.", "values": {"sites": {"Na": {"Vzz_1e21_V_per_m2": -0.45, "asymmetry": 0.0, "Vzz_axis": "along c", "isotope": "23Na", "quadrupole_coupling_size_MHz": 1.13, "highest_NQR_line_MHz": 0.564}, "Ti": {"Vzz_1e21_V_per_m2": -0.88, "asymmetry": 0.0, "isotope": "49Ti", "quadrupole_coupling_size_MHz": 5.23, "highest_NQR_line_MHz": 1.12}, "S": {"Vzz_1e21_V_per_m2": -0.45, "asymmetry": 0.0, "isotope": "33S", "quadrupole_coupling_size_MHz": 0.747, "highest_NQR_line_MHz": 0.374}}}, "structure": {"cell": {"a": 3.587, "c": 19.765}, "sites": [["Na", "3a", 0, 0, 0], ["Ti", "3b", 0, 0, 0.5], ["S", "6c", 0, 0, 0.2374]], "relaxed_in": "r²SCAN", "starting_structure": "a calculated one from the Materials Project"}, "ground_state": {"method": "r²SCAN", "program": "dft", "energy_above_hull_meV_per_atom": 0, "magnetic_order": "antiferromagnetic", "kind_of_order_is_decided_in_this_method": false}, "notes_on_the_results": {"notes": ["At Ti and S, a coarser mesh of k-points may change the gradient by up to a quarter, or by 0.04 × 10²¹ V/m² where it is small.", "The remaining notes are on the crystal's structure and ground state.", "The magnetic order is undecided, since the lowest states are too close to rank with confidence.", "The Ti ions lie on a symmetry axis and, by a rough count from the net moment, may have their d level partly filled, and no run started from a Jahn–Teller distortion that alternates from ion to ion. So r²SCAN could have missed a gap that needs such a distortion, or an order of the orbitals or charges."]}, "run_times": {"this_property": ["r²SCAN single point with electric field gradients, 2 runs (8 atoms, spin-polarised): 15 s (1,568 k-points) and 50 s (3,125 k-points) on 16 vCPUs."]}}